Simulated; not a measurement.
{"formula": "MgSiF6", "space_group": "R-3", "property": "electronic permittivity and Born charges", "method": {"name": "HSE06 perturbation theory, with the ions held, on the structure from r²SCAN", "program": "dft", "known_error": "In our tests of HSE06 on 19 crystals without moments, the electronic permittivity was typically 2% from the measured one, and at worst 35% too low."}, "notes": ["The indices and the reflectance, at normal incidence, hold well below the gap and above the vibrations, and the polarisability is by Clausius and Mossotti's relation. A single permittivity is a mean over directions, and the single index and the reflectance follow from the mean electronic permittivity. The principal indices are listed lowest first, and the birefringence is their spread.", "Tensors have x along a and y in the plane of a and b, and a Born tensor is that of the atom at its site's listed position, with a row for each direction of the field.", "The structure's stability wasn't tested in HSE06.", "The remaining notes are on the crystal's structure and ground state.", "The gap of a halide in r²SCAN is typically 25 to 35% too narrow, by our tests."], "values": {"electronic_permittivity": 1.86, "refractive_index": 1.37, "principal_refractive_indices": [1.365, 1.365, 1.367], "birefringence": 0.001, "reflectance_below_the_gap": 0.024, "electronic_polarisability_Å3_per_formula_unit": 4.8, "electronic_permittivity_tensor": [[1.86, 0, 0], [0, 1.86, 0], [0, 0, 1.87]], "born_charges_e": [{"site": "Mg", "mean": 2.16, "tensor": [[2.14, -0.1, 0], [0.1, 2.14, 0], [0, 0, 2.19]]}, {"site": "Si", "mean": 3.55, "tensor": [[3.55, 0.11, 0], [-0.11, 3.55, 0], [0, 0, 3.56]]}, {"site": "F", "mean": -0.95, "tensor": [[-1.01, -0.24, 0.31], [-0.24, -0.89, 0.24], [0.31, 0.24, -0.96]]}]}, "structure": {"cell": {"a": 4.945, "c": 12.714}, "sites": [["Mg", "3a", 0, 0, 0], ["Si", "3b", 0, 0, 0.5], ["F", "18f", 0.0287, 0.4235, 0.2434]], "relaxed_in": "r²SCAN", "starting_structure": "a calculated one, made by putting other elements into a structure from the Materials Project or the Crystallography Open Database and relaxing it with the learned potential PET-OMat"}, "ground_state": {"method": "r²SCAN", "program": "dft", "energy_above_hull_meV_per_atom": 0, "magnetic_order": "none"}, "run_times": {"this_property": ["HSE06 single point (8 atoms, 3×3×3 k-mesh): 5 s on 16 vCPUs (AMD EPYC).", "HSE06 DFPT permittivity and Born charges with their ground state (8 atoms, 3×3×3 k-mesh, further k-points of its own for the field's response): 16 s on 16 vCPUs (AMD EPYC).", "Together these used 5.6 vCPU-minutes."]}}